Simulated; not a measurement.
{"formula": "Sr4N2Cl", "space_group": "R-3m", "property": "relaxed structure and formation energy", "method": {"name": "r²SCAN+rVV10", "program": "dft", "known_error": "On layered crystals in our tests, it missed measured formation enthalpies by 0.08 eV per atom and volumes by 1.9% on average. Its competing phases and elements may have used any of our builds. Put on one zero, their energies agreed within 0.13 meV per atom in nine of ten, but about one magnetic run in fifty ended in another state."}, "notes": ["A learned potential took the relaxation's first steps, and DFT finished it. No distortion of lower symmetry was looked for, except any that an order of spins or orbitals brings, so the crystal may be unstable against one.", "The hull is built from a list of measured and predicted phases of these elements, in the same method. Most of those were relaxed by a learned potential and then loosely by DFT, which in a few left the potential's cell as it was.", "The states at the Fermi level are averaged over about 0.1 eV.", "A label such as Sr1 counts that element's sites, in the structure's order.", "The formation energy is relative to fcc Sr (ferromagnetic in r²SCAN+rVV10, unlike the real metal; the moments lower that metal by about 8 meV per Sr atom), N₂ molecules and Cl₂ molecules.", "Our list of phases has no other structure of this formula, so none was compared."], "structure": {"cell": {"a": 3.846, "c": 41.993}, "sites": [["Sr", "6c", 0, 0, 0.1159], ["Sr", "6c", 0, 0, 0.2818], ["N", "6c", 0, 0, 0.4168], ["Cl", "3a", 0, 0, 0]], "relaxed_in": "r²SCAN+rVV10", "before_relaxation": {"source": "a calculated one from the Alexandria database", "space_group": "R-3m", "cell": {"a": 3.887, "c": 42.388}, "sites": [["Sr", "6c", 0, 0, 0.1165], ["Sr", "6c", 0, 0, 0.2811], ["N", "6c", 0, 0, 0.4175], ["Cl", "3a", 0, 0, 0]]}}, "values": {"formation_energy_eV_per_atom": -1.308, "energy_above_hull_meV_per_atom": 3, "cohesive_energy_eV_per_atom": 3.98, "band_gap_eV": 0.0, "states_at_fermi_level_per_eV_per_atom": 0.12, "unenhanced_sommerfeld_coefficient_mJ_per_K2_per_mol_of_atoms": 0.29, "density_g_per_cm3": 3.83, "volume_Å3_per_atom": 25.62, "magnetic_order": "none", "dimensions_of_bonding": 2, "is_polar": false, "nearest_neighbours_Å": {"Sr–N": 2.59, "Sr–Cl": 3.1}, "neighbours": {"Sr1": "3 N at 2.60 Å [SrN₃, with angles of 95°]", "Sr2": "3 N at 2.59 Å and 3 Cl at 3.10 Å [SrN₃Cl₃ octahedron, angles 77 to 96°]", "N": "6 Sr (3 at 2.59 and 3 at 2.60 Å)", "Cl": "6 Sr at 3.10 Å"}, "shortest_distances_of_other_pairs_Å": {"Sr–Sr": 3.5}, "lowest_mixture_of_other_formulas": [{"formula": "Sr2NCl", "space_group": "R-3m", "share_of_atoms": 0.571, "formation_energy_eV_per_atom": -1.751, "structure_is_from": "the Materials Project"}, {"formula": "Sr2N", "space_group": "R-3m", "share_of_atoms": 0.429, "formation_energy_eV_per_atom": -0.724, "structure_is_from": "the Materials Project"}], "energy_above_that_mixture_meV_per_atom": 3}, "notes_on_the_results": {"notes": ["Through its 3 N, Sr1 shares edges with 3 Sr, and corners with 9 Sr (Sr–N–Sr 95 to 180°). Through its 3 N and 3 Cl, Sr2 shares edges with 12 Sr, and corners with 6 Sr (Sr–N/Cl–Sr 180°).", "The strongest bonds, judged by their lengths, form layers, and the shortest contact between those is Sr–Sr at 4.81 Å.", "The relaxed crystal is itself among the listed phases, one from Alexandria.", "No moments survive from a start with parallel spins."]}, "run_times": {"relaxation_and_ground_state": ["The learned potential PET-MAD, first guess at the structure, which DFT may not use (7 atoms): 11 s on 4 vCPUs (Intel Xeon).", "r²SCAN+rVV10 single point, 3 runs (7 atoms): from 7 s (196 k-points, light settings) to 11 s (64 k-points, spin-polarised) on 4 vCPUs (Intel Xeon), summing to 28 s.", "r²SCAN+rVV10 relaxation, 2 runs (7 atoms): 6 s (200 k-points, 6 steps) and 10 s (675 k-points, 3 steps) on 16 vCPUs (Intel Xeon).", "r²SCAN+rVV10 single point with band energies (7 atoms, 256 k-points, bands at 140 k-points): 12 s on 16 vCPUs (Intel Xeon).", "Together these used 10 vCPU-minutes."]}}